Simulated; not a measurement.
{"formula": "Ba2Cu4Te4O11Cl4", "space_group": "P-1", "property": "relaxed structure and formation energy", "method": {"name": "r²SCAN", "program": "dft", "known_error": "On oxides and halides in our tests, it missed measured formation enthalpies by 0.07 eV per atom and volumes by 1% on average. Its competing phases and elements may have used any of our builds. Put on one zero, their energies agreed within 0.13 meV per atom in nine of ten, but about one magnetic run in fifty ended in another state."}, "notes": ["The values with spin–orbit coupling rest on a further run, with no atom moved and the spins started along c. All the others leave it out.", "The hull is built from a list of measured and predicted phases of these elements, in the same method. Most of those were relaxed by a learned potential and then loosely by DFT, which in a few left the potential's cell as it was.", "In our tests the cohesive energies of 22 transition metals missed by 0.4 eV per atom on average, and a compound carries its elements' errors in proportion.", "A label such as Ba1 counts that element's sites, in the structure's order.", "Our list of phases has no other structure of this formula, so none was compared.", "r²SCAN binds monovalent Cu in oxides too weakly against divalent Cu and the metal, by about 0.1 eV for each Cu atom in our test against measurement. So it makes Cu₂O unstable against CuO and Cu, though the real one is stable. r²SCAN binds monovalent Cu in halides too weakly against divalent Cu and the metal, by 0.3 to 0.5 eV for each Cu atom in our tests against measurement. So it makes the real CuCl, CuBr and CuI unstable, and halides with less Cu too stable.", "r²SCAN can choose the wrong magnetic order, or give one to a crystal that really has none."], "caution": "Some of these results are doubtful; see the notes after them.", "structure": {"cell": {"a": 9.259, "b": 9.263, "c": 12.199, "alpha": 110.76, "beta": 98.45, "gamma": 108.36}, "sites": [["Ba", "2i", 0.0189, 0.2798, 0.0505], ["Ba", "2i", 0.4784, 0.2158, 0.9418], ["Cu", "2i", 0.187, 0.4013, 0.8309], ["Cu", "2i", 0.2266, 0.0975, 0.5147], ["Cu", "2i", 0.2968, 0.4121, 0.4633], ["Cu", "2i", 0.3152, 0.1008, 0.1707], ["Te", "2i", 0.0251, 0.9749, 0.7414], ["Te", "2i", 0.22, 0.7794, 0.2604], ["Te", "2i", 0.2704, 0.745, 0.7609], ["Te", "2i", 0.4507, 0.5246, 0.2375], ["Cl", "2i", 0.1258, 0.4609, 0.3457], ["Cl", "2i", 0.1581, 0.3186, 0.5878], ["Cl", "2i", 0.3698, 0.0424, 0.6429], ["Cl", "2i", 0.4742, 0.298, 0.4125], ["O", "2i", 0.0221, 0.6187, 0.1479], ["O", "2i", 0.0893, 0.0556, 0.1474], ["O", "2i", 0.1262, 0.9476, 0.336], ["O", "2i", 0.1648, 0.1965, 0.8505], ["O", "2i", 0.1938, 0.9077, 0.8462], ["O", "2i", 0.2285, 0.6355, 0.8633], ["O", "2i", 0.2787, 0.873, 0.1516], ["O", "2i", 0.3091, 0.5884, 0.154], ["O", "2i", 0.3308, 0.295, 0.1355], ["O", "2i", 0.4152, 0.4523, 0.8624], ["O", "2i", 0.48, 0.8851, 0.8606]], "relaxed_in": "r²SCAN", "before_relaxation": {"source": "a calculated one from the Materials Project", "space_group": "P-1", "cell": {"a": 9.389, "b": 9.407, "c": 12.382, "alpha": 110.91, "beta": 98.36, "gamma": 108.21}, "sites": [["Ba", "2i", 0.0188, 0.2802, 0.0512], ["Ba", "2i", 0.4786, 0.216, 0.9418], ["Cu", "2i", 0.1876, 0.4006, 0.8294], ["Cu", "2i", 0.2328, 0.0945, 0.515], ["Cu", "2i", 0.3094, 0.4457, 0.4826], ["Cu", "2i", 0.3141, 0.1006, 0.1707], ["Te", "2i", 0.0256, 0.9752, 0.7421], ["Te", "2i", 0.2182, 0.7786, 0.2588], ["Te", "2i", 0.2714, 0.7452, 0.7612], ["Te", "2i", 0.4485, 0.5235, 0.2364], ["Cl", "2i", 0.1294, 0.4629, 0.3475], ["Cl", "2i", 0.1624, 0.3144, 0.5815], ["Cl", "2i", 0.3717, 0.0393, 0.6416], ["Cl", "2i", 0.4693, 0.3006, 0.4174], ["O", "2i", 0.0211, 0.6185, 0.1471], ["O", "2i", 0.0875, 0.0547, 0.1464], ["O", "2i", 0.1272, 0.9503, 0.3381], ["O", "2i", 0.1657, 0.1957, 0.8499], ["O", "2i", 0.1938, 0.9074, 0.845], ["O", "2i", 0.2287, 0.6356, 0.8625], ["O", "2i", 0.2771, 0.8713, 0.1501], ["O", "2i", 0.3083, 0.5899, 0.1546], ["O", "2i", 0.3292, 0.2951, 0.1345], ["O", "2i", 0.4168, 0.4521, 0.8623], ["O", "2i", 0.4801, 0.8849, 0.8597]]}}, "values": {"formation_energy_eV_per_atom": -1.417, "energy_above_hull_meV_per_atom": 0, "cohesive_energy_eV_per_atom": 4.02, "band_gap_eV": 0.34, "gap_is_direct": true, "least_direct_gap_eV": 0.34, "density_g_per_cm3": 5.07, "volume_Å3_per_atom": 17.77, "magnetic_order": "antiferromagnetic", "kind_of_order_is_decided_in_this_method": true, "net_moment_μB_per_formula_unit": 0.0, "formation_energy_with_spin_orbit_eV_per_atom": -1.409, "band_gap_with_spin_orbit_eV": 0.28, "dimensions_of_bonding": 3, "is_polar": false, "nearest_neighbours_Å": {"Te–O": 1.88, "Cu–O": 1.95, "Cu–Cl": 2.2, "Ba–O": 2.86}, "neighbours": {"Ba1": "10 O at 2.86 to 2.96 Å and 1 Cl at 3.22 Å", "Ba2": "10 O at 2.87 to 2.91 Å and 1 Cl at 3.26 Å", "Cu1 and Cu4": "4 O at 1.95 to 1.96 Å and 1 Cl at 2.72 to 2.73 Å [CuO₄Cl square pyramid]", "Cu2": "1 O at 2.00 Å, 3 Cl (1 at 2.20, 1 at 2.25 and 1 at 3.17 Å) and 1 Cu at 3.09 Å [CuOCl₂ trigonal plane]", "Cu3": "4 Cl at 2.24 to 2.57 Å [CuCl₄, with angles of 90 to 129°]", "Te1 and Te2": "4 O at 1.88 to 2.26 Å", "Te3 and Te4": "3 O at 1.88 to 1.91 Å [TeO₃ trigonal pyramid]", "Cl1 and Cl3": "1 Cu at 2.20 to 2.24 Å and 1 Ba at 3.22 to 3.26 Å", "Cl2": "3 Cu (1 at 2.25, 1 at 2.35 and 1 at 2.73 Å, the nearest two 84° apart)", "Cl4": "4 Cu (1 at 2.26, 2 at 2.57 to 2.72 and 1 at 3.17 Å)", "O1, O2, O4, O6, O7, O9, O10 and O11": "1 Te at 1.88 Å, 1 Cu at 1.95 to 1.96 Å (Te–O–Cu 126 to 131°) and 2 Ba at 2.86 to 2.96 Å", "O3": "1 Cu at 2.00 Å and 2 Te at 2.02 and 2.03 Å", "O5 and O8": "2 Te (1 at 1.90 to 1.91 and 1 at 2.25 to 2.26 Å) (120° apart) and 2 Ba at 2.91 to 2.93 Å"}, "shortest_distances_of_other_pairs_Å": {"Cu–Te": 3.32, "Ba–Cu": 3.62}, "lowest_mixture_of_other_formulas": [{"formula": "BaCu2Te2O6Cl2", "space_group": "P2_1", "share_of_atoms": 0.953, "formation_energy_eV_per_atom": -1.418, "structure_is_from": "the Materials Project"}, {"formula": "CuTe", "space_group": "C2/m", "share_of_atoms": 0.027, "formation_energy_eV_per_atom": -0.091, "structure_is_from": "our own calculations"}, {"formula": "BaCl2", "space_group": "Fm-3m", "share_of_atoms": 0.02, "formation_energy_eV_per_atom": -2.951, "structure_is_from": "the Materials Project"}], "energy_above_that_mixture_meV_per_atom": -4}, "notes_on_the_results": {"notes": ["DFT reaches this structure both by itself and after a learned potential has taken the relaxation's first steps. No distortion of lower symmetry was looked for, except any that an order of spins or orbitals brings, so the crystal may be unstable against one.", "Through its 1 Cl and 10 O, each Ba shares edges with 4 Ba, 4 Cu and 6 Te, and corners with 2 Ba and 1 Cu. Through its 1 to 4 Cl and 0 to 4 O, each Cu shares edges with 0 to 4 Ba and 0 to 2 Cu, and corners with 0 to 1 Ba, 2 to 4 Cu (Cu–Cl–Cu 96 to 139°) and 0 to 4 Te. Through their 4 O, Te1 and Te2 each share edges with 3 Ba, and corners with 3 Cu and 2 Te (Te–O–Te 120 to 131°). Through their 3 O, Te3 and Te4 each share edges with 3 Ba, and corners with 2 Cu and 1 Te (Te–O–Te 120°).", "The formation energy is relative to bcc Ba, fcc Cu, trigonal Te, Cl₂ molecules and O₂ molecules.", "The CuTe in the mixture lies 12 meV per atom below a measured form, which is in space group Pmmn (COD 1526237).", "The BaCl₂ in the mixture lies 4 meV per atom below its usual form, which is in space group Pnma (COD 1528836).", "The relaxed crystal is itself among the listed phases, one from the Materials Project, and the Materials Project or the COD lists a sample in its space group.", "The band gap is direct, at Γ.", "Spin–orbit coupling changes the gap by at most a third, and on average narrows the direct gaps by under a third of the least one, so the bands are taken not to be inverted by it. Its band edges weren't searched for again with spin–orbit coupling, so its gap with that may be too wide.", "Without a U, the gap in r²SCAN of a compound with moments on an open d shell can be several times too narrow."]}, "run_times": {"relaxation_and_ground_state": ["The learned potential PET-MAD, first guess at the structure, which DFT may not use (50 atoms): 18 s on 4 vCPUs (AMD EPYC).", "r²SCAN single point, 22 runs: from 24 s (50 atoms, 12 k-points, spin-polarised) to 2.6 min (100 atoms, 24 k-points, spin-polarised, light settings) on 16 vCPUs, summing to 26 min.", "r²SCAN relaxation, 4 runs (50 atoms, spin-polarised): from 63 s (48 k-points, 2 steps) to 3.5 min (48 k-points, 8 steps) on 16 vCPUs (AMD EPYC), summing to 7.8 min.", "r²SCAN single point with band energies, 3 runs (50 atoms, spin-polarised): from 58 s (18 k-points, bands at 10 k-points) to 4.5 min (48 k-points, bands at 104 k-points) on 16 vCPUs (AMD EPYC), summing to 7.8 min.", "r²SCAN+SOC single point with band energies (50 atoms, 18 k-points, bands at 10 k-points): 4.1 min on 16 vCPUs (AMD EPYC).", "Together these used 12 vCPU-hours."]}}